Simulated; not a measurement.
{"formula": "Cr2AsSe", "space_group": "P-6m2", "property": "magnetocrystalline anisotropy and orbital moments", "method": {"name": "r²SCAN with spin–orbit coupling, in the projected form, by second variation, summed by tetrahedra", "program": "dft", "known_error": "On 20 ferromagnetic metals in our tests, given their measured structures and orders, it had the measured easy direction for 16 and the anisotropy constant within a factor of two for 10, but another order can reverse its sign. r²SCAN has no unique form for spins that can tilt. On 60 random magnets with small cells, in the DFT code but with smearing, older PAW data and coarser k-meshes, the spin–orbit part in its multicollinear form, which we trust less, differed from the projected form's by a median of 21%, and had the other sign for 6. In the projected form, second variation came within 10% of self-consistent runs for 56 of the 58 of those that had both."}, "notes": ["The anisotropy field is 2K/M, the magnetic hardness is √(K/μ₀M²), and the bound on the energy product is for a coercivity as large as that field.", "The anisotropy is for 0 K, and includes the dipolar energy. We haven't tested the orbital moments against measurements.", "The remaining notes are on the crystal's structure and ground state.", "r²SCAN can give a metal moments that are too large, or that the real one lacks, and can choose the wrong order.", "r²SCAN's large moments on Cr made several metals' volumes over 5% too large in our tests.", "r²SCAN puts the magnetic metals Cr, Fe and Co too low in energy beside many of their compounds, so this crystal's energy above the hull may be too high."], "caution": "Some of these results are doubtful; see the notes after them.", "values": {"anisotropy_constant_MJ_per_m3": 0.11, "anisotropy_energy_meV_per_magnetic_atom": 0.025, "easy_axis": "c", "direction_is_clear_of_the_k_point_error": true, "anisotropy_field_T": 0.25, "magnetic_hardness_parameter": 0.33, "bound_on_the_energy_product_kJ_per_m3": 173, "spin_magnetisation_T": 1.13, "orbital_moments_μB": {"spins along c": {"Cr": -0.007, "As": 0.006, "Se": 0.008}, "spins along a": {"Cr": -0.006, "As": 0.007, "Se": 0.007}}}, "structure": {"cell": {"a": 3.693, "c": 6.106}, "sites": [["Cr", "2g", 0, 0, 0.2405], ["As", "1c", "1/3", "2/3", 0], ["Se", "1f", "2/3", "1/3", 0.5]], "relaxed_in": "r²SCAN", "starting_structure": "a calculated one from the Alexandria database"}, "ground_state": {"method": "r²SCAN", "program": "dft", "energy_above_hull_meV_per_atom": 11, "magnetic_order": "ferromagnetic"}, "notes_on_the_results": {"notes": ["Spin–orbit coupling is added to the collinear state by second variation. In r²SCAN the spin moments within atomic spheres are Cr 3.36, As −0.25, Se −0.09 μB.", "The easy axis is c. Spins at right angles to it, along a, cost 0.0248 meV per magnetic atom more, so K = 0.110 MJ/m³, to within about 0.043 from the k-points and how they are summed.", "In meV per magnetic atom, the energy along a less that along c is made of −0.0022 from spin–orbit coupling in second variation with smearing, +0.0015 from removing the smearing and +0.0255 from the dipolar fields between the atoms (without a sample's shape). Half the change in each element's spin–orbit energy is Cr −0.0191, As −0.0073, Se +0.0208. That splits what two elements cause together equally between them, and would add up to the first part if second order were exact. The shares leave out what removing the smearing adds, so they are at best a rough guide to which element causes the anisotropy.", "Orbital moments are means over a site's atoms, projected on orthogonalised (Löwdin) atomic orbitals, in second variation, and positive where parallel to the atom's spin.", "The elements' parts nearly cancel, so second variation may be far off a self-consistent result.", "The dipolar part is summed over the spin density of the run without spin–orbit coupling. It leaves out each atom's field on itself, taking an atom to be all the points that lie nearest to it. With touching spheres as the atoms, it would be +0.0249 meV per magnetic atom, in place of +0.0255.", "In its projected form, r²SCAN sees the spin density only along the direction that is being tested, so a tilt of the spins away from that direction has no exchange field.", "By the DFT code's own check, second variation's spin–orbit part may be off even in sign, through terms of higher order in the coupling or too coarse a k-mesh.", "The finest k-mesh has 16,200 points. The directions' energies are summed on it by tetrahedra, which have no smearing but converge more slowly with the k-mesh. The density, the spin and orbital moments and the elements' shares have a Gaussian smearing of 0.1 eV. The PAW data and the cutoff, of 528 eV, are the defaults of the DFT code."]}, "run_times": {"this_property": ["r²SCAN single point (4 atoms, 600 k-points, spin-polarised): 21 s on 4 vCPUs (Intel Xeon).", "NumPy and SciPy, dipolar sum over the spin density: 3 s on 4 vCPUs (Intel Xeon).", "r²SCAN single point with force-theorem magnetic anisotropy, continued from the converged state, 2 runs (4 atoms, 600 k-points, spin-polarised): 2.6 min (4,800-point k-mesh for the non-self-consistent bands) and 4.8 min (16,200-point k-mesh for the non-self-consistent bands) on 4 vCPUs (Intel Xeon).", "Together these used 31 vCPU-minutes."]}}